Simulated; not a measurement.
{"material": "Al0.67Sc0.33N with P on 8.33% of the anion sites, stress-free", "series": ["Wurtzites with 4 P on anion sites, in a cell of 48 formula units, stress-free: the host changes", "Al0.67Sc0.33N with n P on anion sites, in a cell of 48 formula units, stress-free: the number n changes"], "method": "Plane-wave PAW DFT in our DFT code, with static nuclei, in a neutral periodic cell of 48 formula units, Al32Sc16P4N44. Structures were searched with the learned potential PET-MAD, which also proposed the steps, and relaxed on r²SCAN+rVV10's forces at the k-point (¼, ¼, ¼). Values in r²SCAN, PBEsol and LDA are each relaxed again in that functional, on its own lattice, and HSE06's are single points on the r²SCAN+rVV10 structures. Energies, gaps and charges are taken on four k-points that include Γ, after a search for lower electronic states, which also tries spin in the main method, and in the others if the gap is narrow. A gap is between the last filled and the first empty level there, a defect's included. The smooth cutoff is centred at 570 eV, or 510 eV in HSE06. The cell's size and c/a are free, and it keeps its hexagonal or cubic shape. The cations are in one fixed quasi-random arrangement. Coordinations are Hoppe's effective ones, with their weighted bond lengths. PET-MAD tried each compensating vacancy or guest anion on each site in turn, separately in each stress-free phase. The layered structure is the wurtzite's own cell, relaxed with each column's mean buckling held at zero, so it needn't be a minimum. Rock salt and zinc blende have a quasi-random arrangement of their own. Two cells' levels are lined up by the mean electrostatic potential at their N atoms. There is no vibrational, surface or interface energy.", "known_errors": ["The checks against measurements give mean differences, for r²SCAN+rVV10 unless another method is named. Our marks were set beforehand. A value's is in brackets, and changes between compositions or stresses have to be within 50% of their size, with 80% going the right way.", "The lattice constant a, against AlScN and GaScN films: 0.8% off on 13 values (mark 1%); the changes are 31% off; 9 of 9 go the right way. This met our marks.", "The ratio c/a, against AlScN, AlBN, GaScN and ZnMgO films: 0.9% off on 20 values (mark 1.5%); the changes are 33% off; 12 of 12 go the right way. This met our marks.", "The HSE06 gap, against AlScN, AlBN, AlYN and ZnMgO films: 12% off on 13 values (mark 10%); the changes are 39% off; 7 of 8 go the right way. This missed our marks.", "The dopant's share past which rock salt is lower than wurtzite, against where it first appears in films: 33% off on 4 values (mark 25%). This missed our marks. It's 49% against 35 to 40% in AlScN, 37% against 58% in ZnMgO, and 19% against 30% in AlCrN.", "Other dopants weren't checked, nor the effects of vacancies or strain.", "VASP's r²SCAN+rVV10 differs by 1% on 7 energies (of 339 meV per formula unit on average).", "In undoped crystals, on 33 energies (of 350 meV per formula unit on average), the differences from the RPA are 3% for r²SCAN+rVV10, 5% for r²SCAN, 9% for PBEsol, 6% for LDA and 4% for HSE06.", "A doped cell's stress-free phases are searched twice, the second time harder. So a lower form may remain.", "Another quasi-random arrangement of the dopants changed 36 energies between phases by 5% on average, and 27 meV per formula unit at most."], "energy_over_the_wurtzite_phase_meV_per_formula_unit": {"layered hexagonal (held flat)": {"r²SCAN+rVV10": 191.5, "r²SCAN": 201.1, "PBEsol": 146.5, "LDA": 140.0, "HSE06": 192.9, "methods_agree_on_the_sign": "yes"}, "rock salt": {"r²SCAN+rVV10": 218.5, "r²SCAN": 259.4, "PBEsol": 132.6, "LDA": 115.8, "HSE06": 226.4, "methods_agree_on_the_sign": "yes"}, "zinc blende": {"r²SCAN+rVV10": 105.5, "r²SCAN": 104.1, "PBEsol": 100.4, "LDA": 105.8, "HSE06": 105.8, "methods_agree_on_the_sign": "yes"}}, "lowest_of_these": {"r²SCAN+rVV10": "wurtzite", "r²SCAN": "wurtzite", "PBEsol": "wurtzite", "LDA": "wurtzite", "HSE06": "wurtzite"}, "changes": {"from": "AlN with Sc on 33.3% of the cation sites, stress-free", "the layered hexagonal (held flat) phase's energy over the wurtzite phase's, in meV per formula unit": {"r²SCAN+rVV10": 115.9, "r²SCAN": 114.8, "PBEsol": 105.8, "LDA": 109.0, "HSE06": 118.8, "methods_agree_on_the_sign": "yes"}, "the rock salt phase's energy over the wurtzite phase's, in meV per formula unit": {"r²SCAN+rVV10": 116.6, "r²SCAN": 112.0, "PBEsol": 106.2, "LDA": 112.5, "HSE06": 117.4, "methods_agree_on_the_sign": "yes"}, "the zinc blende phase's energy over the wurtzite phase's, in meV per formula unit": {"r²SCAN+rVV10": 1.9, "r²SCAN": 2.0, "PBEsol": 1.5, "LDA": 2.6, "HSE06": -1.1, "methods_agree_on_the_sign": "too close to tell"}, "the wurtzite phase's gap, in eV": {"r²SCAN+rVV10": -1.45, "r²SCAN": -1.47, "PBEsol": -1.33, "LDA": -1.36, "HSE06": -1.68, "methods_agree_on_the_sign": "yes"}, "the wurtzite phase's last filled and first empty levels, in eV": {"HSE06": [1.06, -0.61]}}, "phases": {"wurtzite": {"search": "PET-MAD relaxed 251 starts, of which 251 kept this phase, and r²SCAN+rVV10 refined 16.", "r²SCAN+rVV10": {"a_A": 3.317, "c_A": 5.093, "c_over_a": 1.535, "mean_u": 0.3949, "least_and_most_buckling_of_a_column_A": [0.04, 0.69], "volume_per_cation_site_A3": 24.26, "by_element": {"Al": {"coordination": 3.8, "bond_A": 1.913, "bader_charge_e": 2.48}, "Sc": {"coordination": 3.8, "bond_A": 2.114, "bader_charge_e": 1.87}, "N": {"coordination": 3.8, "bond_A": 1.948, "bader_charge_e": -2.29}, "P": {"coordination": 4.4, "bond_A": 2.393, "bader_charge_e": -2.06}}}, "r²SCAN": {"a_A": 3.321, "c_A": 5.105}, "PBEsol": {"a_A": 3.32, "c_A": 5.08}, "LDA": {"a_A": 3.295, "c_A": 5.032}, "gap_eV": {"r²SCAN+rVV10": 2.25, "r²SCAN": 2.28, "PBEsol": 1.86, "LDA": 1.78, "HSE06": 2.9}, "lowest_sites_found": [{"what": "P", "bonded_sites": ["Al", "Al", "Al", "Sc"]}, {"what": "P", "bonded_sites": ["Al", "Al", "Al", "Sc"]}, {"what": "P", "bonded_sites": ["Al", "Al", "Sc", "Sc"]}, {"what": "P", "bonded_sites": ["Al", "Sc", "Sc", "Sc"]}]}, "layered hexagonal (held flat)": {"r²SCAN+rVV10": {"a_A": 3.475, "c_A": 4.427, "c_over_a": 1.274, "mean_u": 0.5, "least_and_most_buckling_of_a_column_A": [0.0, 0.0], "volume_per_cation_site_A3": 23.14, "by_element": {"Al": {"coordination": 4.0, "bond_A": 1.968, "bader_charge_e": 2.49}, "Sc": {"coordination": 4.5, "bond_A": 2.143, "bader_charge_e": 1.84}, "N": {"coordination": 4.2, "bond_A": 2.004, "bader_charge_e": -2.31}, "P": {"coordination": 4.7, "bond_A": 2.345, "bader_charge_e": -1.98}}}, "r²SCAN": {"a_A": 3.478, "c_A": 4.441}, "PBEsol": {"a_A": 3.481, "c_A": 4.399}, "LDA": {"a_A": 3.455, "c_A": 4.351}, "gap_eV": {"r²SCAN+rVV10": 1.28, "r²SCAN": 1.33, "PBEsol": 0.84, "LDA": 0.71, "HSE06": 1.84}, "last_filled_and_first_empty_levels'_shifts_from_the_wurtzite_phase_eV": {"HSE06": [1.0, -0.06]}}, "rock salt": {"search": "PET-MAD relaxed 251 starts, of which 251 kept this phase, and r²SCAN+rVV10 refined 14.", "r²SCAN+rVV10": {"a_A": 4.318, "volume_per_cation_site_A3": 20.13, "by_element": {"Al": {"coordination": 5.0, "bond_A": 2.045, "bader_charge_e": 2.5}, "Sc": {"coordination": 5.6, "bond_A": 2.203, "bader_charge_e": 1.88}, "P": {"coordination": 5.7, "bond_A": 2.397, "bader_charge_e": -2.15}, "N": {"coordination": 5.3, "bond_A": 2.084, "bader_charge_e": -2.31}}}, "r²SCAN": {"a_A": 4.327}, "PBEsol": {"a_A": 4.311}, "LDA": {"a_A": 4.275}, "gap_eV": {"r²SCAN+rVV10": 0.75, "r²SCAN": 0.79, "PBEsol": 0.32, "LDA": 0.2, "HSE06": 1.34}, "last_filled_and_first_empty_levels'_shifts_from_the_wurtzite_phase_eV": {"HSE06": [1.24, -0.33]}, "lowest_sites_found": [{"what": "P", "bonded_sites": ["Al", "Al", "Al", "Al", "Sc", "Sc"]}, {"what": "P", "bonded_sites": ["Al", "Al", "Al", "Al", "Sc", "Sc"]}, {"what": "P", "bonded_sites": ["Al", "Al", "Al", "Al", "Al", "Al"]}, {"what": "P", "bonded_sites": ["Al", "Al", "Al", "Al", "Sc", "Sc"]}]}, "zinc blende": {"search": "PET-MAD relaxed 251 starts, of which 251 kept this phase, and r²SCAN+rVV10 refined 18.", "r²SCAN+rVV10": {"a_A": 4.612, "volume_per_cation_site_A3": 24.52, "by_element": {"Al": {"coordination": 3.7, "bond_A": 1.918, "bader_charge_e": 2.46}, "Sc": {"coordination": 3.9, "bond_A": 2.096, "bader_charge_e": 1.88}, "N": {"coordination": 3.8, "bond_A": 1.954, "bader_charge_e": -2.27}, "P": {"coordination": 4.0, "bond_A": 2.316, "bader_charge_e": -2.22}}}, "r²SCAN": {"a_A": 4.619}, "PBEsol": {"a_A": 4.611}, "LDA": {"a_A": 4.573}, "gap_eV": {"r²SCAN+rVV10": 1.96, "r²SCAN": 1.98, "PBEsol": 1.54, "LDA": 1.51, "HSE06": 2.48}, "last_filled_and_first_empty_levels'_shifts_from_the_wurtzite_phase_eV": {"HSE06": [0.18, -0.24]}, "lowest_sites_found": [{"what": "P", "bonded_sites": ["Al", "Al", "Al", "Al"]}, {"what": "P", "bonded_sites": ["Al", "Al", "Al", "Al"]}, {"what": "P", "bonded_sites": ["Al", "Al", "Sc", "Sc"]}, {"what": "P", "bonded_sites": ["Al", "Al", "Al", "Al"]}]}}, "r²SCAN+rVV10_structure_of_the_wurtzite_phase": {"cell_A": [[9.951, 0.0, 0.0], [0.0, 11.491, 0.0], [0.0, 0.0, 10.185]], "fractional_positions": {"Al": "0.9946 0.0110 0.0048; 0.1605 0.2485 0.9952; 0.9965 0.1617 0.2504; 0.9916 0.0098 0.5038; 0.1192 0.2652 0.5144; 0.9896 0.1697 0.7577; 0.1542 0.4198 0.7596; 0.9907 0.6686 0.2582; 0.1321 0.9085 0.2516; 0.9852 0.5014 0.5121; 0.9869 0.6646 0.7559; 0.1295 0.9145 0.7619; 0.3323 0.1888 0.2326; 0.5093 0.4103 0.2559; 0.5408 0.2604 0.5128; 0.3382 0.4938 0.0039; 0.5106 0.7428 0.9977; 0.5406 0.9024 0.2605; 0.5417 0.7570 0.5185; 0.5398 0.9009 0.7569; 0.8318 0.2463 0.0024; 0.6706 0.1621 0.2576; 0.6803 0.0014 0.5058; 0.8318 0.2497 0.5075; 0.6786 0.1643 0.7531; 0.8318 0.4115 0.7533; 0.6632 0.4960 0.0026; 0.8387 0.9206 0.2632; 0.6800 0.5036 0.5096; 0.8311 0.7523 0.5079; 0.6830 0.6633 0.7582; 0.8385 0.9219 0.7500", "Sc": "0.1569 0.4149 0.2429; 0.9908 0.4969 0.9912; 0.1569 0.7534 0.9891; 0.1279 0.7637 0.5134; 0.3347 0.9990 0.9500; 0.5046 0.2534 0.9921; 0.3378 0.9739 0.4524; 0.3277 0.1962 0.7258; 0.5118 0.4263 0.7480; 0.3351 0.6702 0.2148; 0.3278 0.4609 0.4974; 0.3350 0.6702 0.7371; 0.6745 0.0007 0.0036; 0.8298 0.4090 0.2535; 0.8306 0.7577 0.0008; 0.6745 0.6611 0.2524", "N": "0.9899 0.0033 0.1933; 0.1564 0.2395 0.1828; 0.9858 0.1685 0.4424; 0.1302 0.4158 0.4475; 0.9916 0.0085 0.6919; 0.1308 0.2651 0.6985; 0.9953 0.1714 0.9446; 0.1752 0.4129 0.9501; 0.9889 0.5135 0.1936; 0.1430 0.7517 0.1984; 0.9758 0.6576 0.4482; 0.1354 0.9261 0.4348; 0.9928 0.5020 0.7078; 0.1419 0.7533 0.7203; 0.9887 0.6649 0.9376; 0.1433 0.9287 0.9428; 0.5096 0.2494 0.2003; 0.5314 0.4146 0.4488; 0.5298 0.2529 0.6986; 0.3221 0.1799 0.9332; 0.5005 0.4280 0.9480; 0.3458 0.4850 0.1986; 0.5173 0.7560 0.1838; 0.5404 0.9059 0.4453; 0.3181 0.4863 0.6992; 0.5326 0.7463 0.7016; 0.3426 0.6603 0.9670; 0.5190 0.8973 0.9374; 0.6810 0.0008 0.2102; 0.8329 0.2345 0.1907; 0.6784 0.1641 0.4481; 0.8318 0.4124 0.4613; 0.6797 0.0012 0.6959; 0.8331 0.2490 0.6952; 0.6791 0.1685 0.9372; 0.8153 0.4047 0.9433; 0.6588 0.4898 0.1885; 0.8420 0.7628 0.2063; 0.6809 0.6639 0.4580; 0.8390 0.9175 0.4531; 0.6894 0.5089 0.6953; 0.8358 0.7562 0.7002; 0.6648 0.6546 0.9460; 0.8476 0.9280 0.9348", "P": "0.3408 0.9906 0.1988; 0.3288 0.1971 0.4595; 0.3368 0.9804 0.6958; 0.3419 0.6765 0.4628"}}, "run_times": ["one phase's search with PET-MAD, and its r²SCAN+rVV10 relaxations in our DFT code, 6 runs (96 atoms): 696 to 3,292 s each on 8 vCPUs (AMD EPYC, AMD EPYC 9755, Intel Xeon).", "one route's r²SCAN+rVV10 relaxations and elastic bands in our DFT code, with starts and steps from PET-MAD (96 atoms): 1,710 s on 8 vCPUs (Intel Xeon).", "r²SCAN+rVV10 single points in our DFT code, with a search for lower electronic states and Bader charges (96 atoms): 593 s on 8 vCPUs (AMD EPYC).", "the phases, bands and saddle relaxed again in r²SCAN, in our DFT code, with steps from PET-MAD (96 atoms): 409 s on 8 vCPUs (AMD EPYC).", "r²SCAN single points in our DFT code, with a search for lower electronic states (96 atoms): 385 s on 8 vCPUs (Intel Xeon).", "the phases, bands and saddle relaxed again in PBEsol, in our DFT code, with steps from PET-MAD (96 atoms): 619 s on 8 vCPUs (Intel Xeon).", "PBEsol single points in our DFT code, with a search for lower electronic states (96 atoms): 436 s on 8 vCPUs (Intel Xeon).", "the phases, bands and saddle relaxed again in LDA, in our DFT code, with steps from PET-MAD (96 atoms): 542 s on 8 vCPUs (Intel Xeon).", "LDA single points in our DFT code, with a search for lower electronic states (96 atoms): 125 s on 8 vCPUs (Intel Xeon).", "HSE06 single points in our DFT code, with a search for lower electronic states (96 atoms): 82 s on one H100."]}